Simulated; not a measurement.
{"formula": "Ag3InF7", "space_group": "Cm", "property": "plasma frequency and Fermi velocity", "method": {"name": "r²SCAN", "program": "The DFT code and BoltzTraP2 26.3.1", "known_error": "In our tests on 28 metals, its plasma frequencies missed the measured ones by 13% in the median and were mostly too high, most of all in the magnets Fe and FeSn, at 1.7 and 2.6 times the measured."}, "notes": ["BoltzTraP2 interpolated the bands from 944 irreducible k-points. The sums over the Fermi surface are at 300 K, without spin–orbit coupling. The plasma frequency is Drude's, unscreened. All electrons are taken to have one mean free path λ, which isn't calculated. Correlations that make electrons heavier are left out.", "These are the figures of the magnetic order that is given, and can change much with that order.", "The remaining notes are on the crystal's structure and ground state.", "Without a U, r²SCAN can turn an insulating oxide or halide with moments into a metal.", "r²SCAN can give a metal moments that are too large, or that the real one lacks, and can choose the wrong order."], "caution": "Some of these results are doubtful; see the notes after them.", "structure": {"cell": {"a": 7.935, "b": 7.602, "c": 6.657, "beta": 128.29}, "sites": [["Ag", "2a", 0, 0, 0], ["Ag", "4b", 0.0247, 0.2443, 0.5228], ["In", "2a", 0.5081, 0, 0.0496], ["F", "2a", 0.1606, 0, 0.7946], ["F", "2a", 0.4151, 0, 0.315], ["F", "2a", 0.8271, 0, 0.1811], ["F", "4b", 0.1203, 0.2656, 0.2679], ["F", "4b", 0.4384, 0.1955, 0.7798]], "relaxed_in": "r²SCAN", "starting_structure": "a calculated one from the Alexandria database"}, "values": {"plasma_frequency_eV": 0.24, "rms_fermi_velocity_1e5_m_per_s": 0.56, "resistivity_times_mean_free_path_1e-16_ohm_m2": 522, "lowest_plasma_frequency_eV": 0.1, "highest_plasma_frequency_eV": 0.31, "resistivity_times_mean_free_path_along_best_axis_1e-16_ohm_m2": 311, "resistivity_times_mean_free_path_along_worst_axis_1e-16_ohm_m2": null, "spin_polarisation_of_current_percent": -100}, "ground_state": {"method": "r²SCAN", "program": "dft", "energy_above_hull_meV_per_atom": 37, "magnetic_order": "ferromagnetic", "kind_of_order_is_decided_in_this_method": false}, "notes_on_the_results": {"notes": ["The plasma frequency is 0.31 eV along b, 0.26 along c and 0.10 normal to the bc plane, with a root mean square of 0.24.", "The resistivity times λ is 311 × 10⁻¹⁶ Ω m² along b, 472 along c and 2500 normal to the bc plane, with a harmonic mean of 522. A product of over 999 isn't given as a value, since it is only rough, and the k-mesh's noise can make it far too low.", "The mean plasma frequency is 0.00 eV for the majority spin and 0.24 eV for the minority spin, which add in squares. In these sums the two spins have 0.00 and 0.10 states per eV and atom. With one relaxation time, the current's spin polarisation is 100%, in favour of the minority spin.", "A plasma frequency under 0.2 eV may be mostly the k-mesh's noise.", "The remaining notes are on the crystal's structure and ground state.", "The magnetic order is undecided, since the lowest states are too close to rank with confidence.", "The ground state's Fermi level lies about 0.3 eV below a gap of about 1.4 eV, with 1 hole between them for every 11 atoms."]}, "run_times": {"this_property": ["r²SCAN single point with band energies, 6 runs (11 atoms, 768 k-points, spin-polarised): from 46 s (bands at 125 k-points) to 99 s (bands at 472 k-points) on 16 vCPUs (AMD EPYC), summing to 6.5 min.", "BoltzTraP2, band interpolation and Boltzmann transport, 3 runs (11 atoms): from 5 s (5 bands, 125 irreducible k-points) to 7 s (6 bands, 944 irreducible k-points) on 4 vCPUs (AMD EPYC), summing to 18 s.", "Together these used 1.8 vCPU-hours."]}}